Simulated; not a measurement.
{"formula": "Ba5Si2Bi", "space_group": "I4/mcm", "property": "Bader charges", "method": {"name": "r²SCAN, with Bader's analysis of the density", "program": "our DFT code", "known_error": "In our tests on over 100 crystals, our DFT code's and VASP's mean charges of an element differed by 0.01 e in the median, and by about 0.3 e at most, in perchlorates, where our DFT code's match a calculation with all the electrons."}, "notes": ["Sites are numbered by element in the order of the structure's list, and are given only where an element's atoms differ by 0.05 e or more.", "A Bader charge is not an oxidation state: in a salt it's usually smaller, and in an alloy it also counts how the atoms share the space.", "Our own script averages the atoms' charges, and gives any maximum of the density on a bond between two like atoms of a non-metal or metalloid to those atoms.", "Electrons between the atoms, as in an electride, count as an atom's unless the density has a maximum there.", "The values leave out spin–orbit coupling.", "The remaining notes are on the crystal's structure and ground state.", "r²SCAN can give a metal moments that are too large, or that the real one lacks, and can choose the wrong order."], "caution": "The crystal's structure or ground state is in some doubt; see the notes after the results.", "structure": {"cell": {"a": 8.798, "c": 16.437}, "sites": [["Ba", "4c", 0, 0, 0], ["Ba", "16l", 0.1736, 0.6736, 0.1392], ["Si", "8h", 0.3978, 0.8978, 0], ["Bi", "4a", 0, 0, 0.25]], "relaxed_in": "r²SCAN", "starting_structure": "a calculated one from the Alexandria database"}, "values": {"mean_charges_e": {"Ba": 1.1, "Si": -1.69, "Bi": -1.92}, "charges_of_unlike_sites_e": {"Ba1": 1.14, "Ba2": 1.09}, "mean_basin_volumes_Å3": {"Ba": 33.8, "Si": 41.5, "Bi": 60.8}, "electrons_outside_the_atoms_per_formula_unit": 0.19}, "ground_state": {"method": "r²SCAN", "program": "our DFT code", "energy_above_hull_meV_per_atom": 0, "magnetic_order": "ferromagnetic", "kind_of_order_is_decided_in_this_method": false}, "notes_on_the_results": {"notes": ["The density has maxima away from the nuclei, whose 0.19 electrons per formula unit belong to no atom.", "The remaining notes are on the crystal's structure and ground state.", "The magnetic order is undecided, since a rougher run with opposed spins, which are slight within the atomic spheres, ended near or below parallel spins and wasn't followed up."]}, "run_times": {"this_property": ["Our DFT code, r²SCAN single point with Bader charges (16 atoms, 75 k-points, spin-polarised): 29 s on 16 vCPUs (AMD EPYC)."]}}